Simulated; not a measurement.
{"formula": "Cu2MnSn", "space_group": "Fm-3m", "property": "barrier to an atom's migration", "of": {"atom": "Cu", "mechanism": "vacancy", "path": "the easiest"}, "method": {"name": "a search for hops in the learned potential PET-OMat, which gave no path to be calculated in r²SCAN", "program": "UPET 0.3.1 and ASE 3.30", "known_error": "For vacancies in eight pure metals in our tests, plain r²SCAN missed measured barriers by 0.12 eV on average."}, "notes": ["Within one search, any second potential only recalculates the energies, with no atom moved, and its figures aren't given here.", "The values leave out spin–orbit coupling.", "The remaining notes are on the crystal's structure and ground state.", "r²SCAN can give a metal moments that are too large, or that the real one lacks, and can choose the wrong order."], "structure": {"cell": {"a": 6.2}, "sites": [["Cu", "8c", 0.25, 0.25, 0.25], ["Mn", "4a", 0, 0, 0], ["Sn", "4b", 0.5, 0.5, 0.5]], "relaxed_in": "r²SCAN", "starting_structure": "a measured one from the Crystallography Open Database"}, "values": {"barrier_eV": null}, "ground_state": {"method": "r²SCAN", "program": "dft", "energy_above_hull_meV_per_atom": 71, "magnetic_order": "ferromagnetic"}, "notes_on_the_results": {"notes": ["No barrier is given, since in the learned potential PET-OMat the atoms round the vacancy rearrange too far for it to be followed from site to site, which can be a sign that the crystal itself is unstable. That rests on structures that the potential relaxed and DFT didn't."]}, "run_times": {"this_property": ["The learned potential PET-OMat, relaxations and nudged elastic bands for a vacancy's hops, unfinished (63 atoms): 27 s on 16 vCPUs (Intel Xeon)."]}}